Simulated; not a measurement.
{"formula": "AgBiSe2", "space_group": "P-3m1", "property": "spin–orbit splittings at the band edges", "method": {"name": "r²SCAN with spin–orbit coupling", "program": "dft", "known_error": "In our tests on 11 semiconductors with no atom heavier than tellurium, r²SCAN's split-off energies were typically 5% under the measured ones (in Carrier and Wei, arXiv:cond-mat/0403409), while its gaps are usually too narrow, and its spin splittings have had only one test against measurement (Sakano et al., arXiv:1205.3005)."}, "notes": ["The bands, and so the gap, were made self-consistent with spin–orbit coupling, with no atom moved.", "The crystal has an inversion, which with time reversal keeps every level twofold, so no band's spins are split.", "Coordinates of k are in the reciprocal axes of the conventional cell.", "The remaining notes are on the crystal's structure and ground state.", "A crystal with this formula and space group has been made, but this one began from another, predicted structure, and needn't have the same arrangement of atoms.", "r²SCAN+rVV10 puts Cu's and Ag's filled d levels too high, so such a compound's gap is typically 0.6 to 1.1 eV too narrow, and can close.", "With spin–orbit coupling a gap in r²SCAN+rVV10 is usually too narrow, so it needn't be nearer the real one than the gap without."], "caution": "Some of these results are doubtful; see the notes after them.", "structure": {"cell": {"a": 4.105, "c": 6.785}, "sites": [["Ag", "1a", 0, 0, 0], ["Bi", "1b", 0, 0, 0.5], ["Se", "2d", "1/3", "2/3", 0.2376]], "relaxed_in": "r²SCAN+rVV10", "starting_structure": "a calculated one from the Alexandria database"}, "values": {"r²SCAN_gap_without_the_coupling_eV": 0.63, "r²SCAN_gap_with_the_coupling_eV": 0.3, "valence_top_at": "near k = (0.09, 0.1, 0.49)", "conduction_bottom_at": "A", "valence_spin_splitting_meV": 0, "valence_spin_splitting_coefficient_α_eV_Å": 0, "conduction_spin_splitting_meV": 0, "conduction_spin_splitting_coefficient_α_eV_Å": 0}, "ground_state": {"method": "r²SCAN+rVV10", "program": "dft", "energy_above_hull_meV_per_atom": 27, "magnetic_order": "none"}, "notes_on_the_results": {"notes": ["In so narrow a gap the coupling may have inverted the bands, which this calculation doesn't check.", "Without the coupling, neither edge is a threefold level that lies clear of the other bands, so no split-off energy is given.", "The remaining notes are on the crystal's structure and ground state.", "The crystal lies 27 meV per atom above another structure of this formula, one from the Materials Project in space group R-3m."]}, "run_times": {"this_property": ["r²SCAN single point, 2 runs (4 atoms): 5 s (144 k-points) and 7 s (450 k-points) on 4 vCPUs (AMD EPYC).", "r²SCAN single point with band energies, 5 runs (4 atoms, 288 k-points): from 6 s (bands at 15 k-points) to 12 s (bands at 174 k-points) on 4 vCPUs (AMD EPYC), summing to 39 s.", "r²SCAN+SOC single point with band energies (4 atoms, 196 k-points, with a search for the band edges over many further k-points): 6 s on 16 vCPUs (AMD EPYC).", "Together these used 5.0 vCPU-minutes."]}}